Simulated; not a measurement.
{"formula": "NiPd3Si4", "space_group": "P2_1/m", "property": "surface energy and work function", "of": {"face": "(1 0 0)", "termination": "half a plane of Pd, with Si at 1.01 Å beneath it as cut"}, "method": {"name": "r²SCAN on a slab", "program": "dft", "known_error": "In our r²SCAN tests, work functions were 0.2 eV too low on average and up to 0.7 (37 faces of 16 crystals), and five elements' mean surface energies within 21% of measurement; compounds' are untested."}, "notes": ["The slab has no spin, so any moment that Ni would take up at the face is left out.", "The surface stress is rough: in our test on one face of a metal, it went from 0.8 to 1.9 N/m with the mesh and the thickness.", "The cut leaves half of one plane on each side, and a face that ends in a whole plane can have very different values.", "The cut breaks 29.1 Pd–Si (2.43 to 2.63 Å), 14.6 Pd–Pd (2.83 to 2.94 Å) and 4.9 Ni–Pd (2.83 Å) bonds per nm², for the two new faces together.", "The slab is bare and stoichiometric. A learned potential (PET-OMat) chose its cut and starting positions, from which r²SCAN relaxed it. A reconstruction may have been missed, and no other thickness was tried."], "values": {"surface_energy_J_per_m2": 1.85, "work_function_eV": 4.56, "tensile_surface_stress_averaged_over_directions_N_per_m": 2.8, "outer_atoms_move_out_from_slab_middle_A": {"Pd": -0.14}}, "structure": {"cell": {"a": 5.471, "b": 3.431, "c": 12.009, "beta": 90.19}, "sites": [["Ni", "2e", 0.0029, 0.25, 0.1501], ["Pd", "2e", 0.0065, 0.25, 0.6601], ["Pd", "2e", 0.501, 0.25, 0.0936], ["Pd", "2e", 0.5048, 0.25, 0.5995], ["Si", "2e", 0.1565, 0.25, 0.9619], ["Si", "2e", 0.1767, 0.25, 0.463], ["Si", "2e", 0.6821, 0.25, 0.2787], ["Si", "2e", 0.6971, 0.25, 0.7975]], "relaxed_in": "r²SCAN", "starting_structure": "an ordered model of a disordered alloy, made by putting other elements into a structure from the Materials Project or the Crystallography Open Database and relaxing it with the learned potential PET-OMat", "slab": {"atoms": 32, "thickness_A": 10.9, "surface_cell": {"a": 3.43, "b": 12.01, "gamma": 90.0}}}, "ground_state": {"method": "r²SCAN", "program": "dft", "energy_above_hull_meV_per_atom": 37, "magnetic_order": "none"}, "notes_on_the_results": {"notes": ["Another cut of this face gives 1.79 J/m², as the mean of its two sides.", "Another cut of this face gives 1.76 J/m², as the mean of its two sides."]}, "run_times": {"this_property": ["The learned potential PET-OMat, first guess at the structure, which DFT may not use (16 atoms): 13 s on 4 vCPUs (AMD EPYC).", "The learned potential PET-OMat, screening and relaxations of candidate slabs, 3 runs (at most 112 atoms): from 51 s (1 face) to 4.0 min (15 faces) on 16 vCPUs, summing to 5.8 min.", "r²SCAN relaxation in a fixed cell, 5 runs (cell with vacuum): from 31 s (32 atoms, 33 k-points, 5 steps) to 2.6 min (64 atoms, 18 k-points, 6 steps) on 16 vCPUs (AMD EPYC), summing to 6.9 min.", "r²SCAN single point, 9 runs: from 29 s (16 atoms, 960 k-points) to 2.3 min (64 atoms, 40 k-points, cell with vacuum) on 16 vCPUs (AMD EPYC), summing to 9.9 min.", "Together these used 6.1 vCPU-hours.", "These runs were for 5 cuts of its faces together."]}}